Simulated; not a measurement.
{"formula": "Ba3GaSn3", "space_group": "C2/m", "property": "band gap", "method": {"name": "HSE06, without phonons or spin–orbit coupling", "program": "dft", "known_error": "In our tests HSE06 closed several narrow gaps, of up to 0.3 eV, and an optical one of 0.75 eV. A zero can also be false where the real crystal has a lower symmetry."}, "values": {"band_gap_eV": 0.0, "band_gap_with_spin_orbit_eV": null}, "structure": {"cell": {"a": 12.841, "b": 5.107, "c": 16.22, "beta": 109.98}, "sites": [["Ba", "4i", 0.0215, 0, 0.3895], ["Ba", "4i", 0.1039, 0, 0.9217], ["Ba", "4i", 0.2342, 0, 0.2334], ["Ga", "4i", 0.2794, 0, 0.608], ["Sn", "4i", 0.3297, 0, 0.4532], ["Sn", "4i", 0.3966, 0, 0.9222], ["Sn", "4i", 0.4707, 0, 0.7651]], "relaxed_in": "r²SCAN", "starting_structure": "a calculated one from the Alexandria database"}, "ground_state": {"method": "r²SCAN", "program": "dft", "energy_above_hull_meV_per_atom": 46, "band_gap_eV": 0.0, "band_gap_with_spin_orbit_eV": 0.0, "magnetic_order": "none"}, "notes_on_the_results": {"notes": ["HSE06 with spin–orbit coupling wasn't run, since so plain a metal would have no gap with it either."]}, "run_times": {"this_property": ["HSE06 single point with band energies (14 atoms, 54 k-points, bands at 10 k-points): 33 s on 32 vCPUs (AMD EPYC)."]}}